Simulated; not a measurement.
{"material": "amorphous Si₆₂Y₂₆B₁₂ oxide", "family": "silicate glasses and oxynitrides", "design": {"base": "Si", "second": "B", "second_percent": 12, "third": "Y", "third_percent": 26, "fourth": null, "fourth_percent": 0, "nitrogen": 0}, "nominal_atomic_percent": {"B": 4.27, "O": 64.41, "Si": 22.06, "Y": 9.25}, "method": "One cell of this glass, which learned potentials quenched from the melt and DFT then relaxed. One cell's values scatter about the glass's. Springs kept the hot anions from pairing. So fast a quench leaves more disorder than a real glass has, and the composition may really crystallise or unmix. VASP then calculated the cells in r²SCAN+rVV10 at one k-point, without spin. A cell counts as relaxed if no force is over 0.15 eV/Å. A learned potential proposes how the ions follow a strain or a field, and directions in which it slides are pinned. That can leave one cell's modulus a fifth too high. The moduli are Voigt's averages, an upper bound. Neighbours are counted within 1.32 times the cation's usual distance to its three nearest anions, and their means are over the cations. The mean bond length averages each kind of bond's median. The formation energy is from the elements' crystals and molecules, whose runs had their own cutoff and k-meshes, with no correction. The electrons' responses are plain r²SCAN's. The spectrum is of independent electrons on a finer mesh, with the empty bands raised by HSE06's shift. Tauc's line is fitted where α is 30,000 to 200,000 per cm, and no gap is given where it ends well below the cells' lowest transitions. The index is at 633 nm, from ε∞ in a finite field, with that spectrum's dispersion.", "check_against_measurements": {"summary": "Against measurements on dense films and bulk glasses of oxides and oxynitrides, this method's mean error, and its root-mean-square error in a change, were: density 1% low and 5% (45 cases); Young's modulus 18% low and 21% (29 cases); index 1% high and 3% (34 cases); dielectric constant κ 3% low and 37% (76 cases); Tauc gap 13% low and 23% (31 cases, and 1 with no value). Over amorphous materials of all sorts, they were 1% high and 2% for 50 bond lengths, and 1% high and 13% for 53 coordination numbers. No formation energy or thermal conductivity was compared.", "properties": {"density": {"bar": "met", "least_change_taken_as_resolved": "12%"}, "Young's modulus": {"bar": "missed, with an error in a change of 21% (23% among films), against a bar of 11% and 64% for predicting no change", "least_change_taken_as_resolved": "26%"}, "refractive index": {"bar": "missed, with an error in a change of 4.1% among films, against a bar of 3.5% and 19% for predicting no change", "least_change_taken_as_resolved": "7%"}, "dielectric constant κ": {"bar": "missed, with an error in a change of 37% (45% among films), against a bar of 15% and 90% for predicting no change", "least_change_taken_as_resolved": "57%"}, "Tauc gap": {"bar": "missed, with an error in a change of 23%, against a bar of 9% and 39% for predicting no change", "least_change_taken_as_resolved": "26%"}, "mean bond length": {"bar": "missed, with an error in a change of 2.7% among films, against a bar of 2% and 22% for predicting no change", "least_change_taken_as_resolved": "4%"}, "mean coordination number": {"bar": "missed, with an error in a change of 13% (15% among films), against a bar of 10% and 69% for predicting no change", "least_change_taken_as_resolved": "17%"}}}, "atoms_in_the_cell": {"B": 5, "O": 67, "Si": 23, "Y": 9}, "density_g_per_cm3": 2.957, "youngs_modulus_gpa": 64.46, "mean_coordination": 4.378, "mean_bond_length_angstrom": 1.84, "formation_energy_ev_per_atom": -3.107, "static_dielectric_constant": 6.382, "refractive_index": 1.601, "tauc_gap_ev": 6.795, "bulk_modulus_gpa": 37.14, "shear_modulus_gpa": 26.62, "electronic_dielectric_constant": 2.526, "hse06_gap_between_levels_at_gamma_ev": 6.328, "failures": [], "structure_from_the_learned_potential": {"cubic_cell_side_angstrom": 11.304, "positions_angstrom": {"B": [[9.492, 6.603, 5.918], [4.64, 10.804, 0.188], [10.18, 5.649, 9.413], [9.201, 0.893, 1.005], [10.768, 4.477, 6.729]], "O": [[4.746, 0.495, 7.491], [5.234, 7.429, 4.661], [3.585, 10.218, 10.782], [11.25, 8.185, 4.107], [10.516, 5.731, 6.294], [6.938, 7.436, 9.538], [6.73, 9.96, 6.587], [6.665, 2.071, 2.731], [1.941, 3.448, 0.828], [9.407, 7.302, 2.46], [3.238, 8.723, 6.108], [8.503, 6.411, 5.111], [0.774, 4.268, 7.174], [4.414, 3.607, 0.584], [8.808, 2.25, 9.042], [2.669, 7.26, 4.034], [6.915, 7.413, 1.91], [7.895, 0.637, 0.504], [5.507, 9.618, 8.878], [7.155, 2.717, 7.225], [2.314, 1.358, 3.936], [6.072, 5.237, 7.056], [4.522, 0.643, 0.883], [2.903, 5.755, 11.018], [0.769, 6.478, 2.392], [1.279, 1.058, 1.641], [4.711, 3.125, 6.604], [8.19, 0.814, 4.386], [7.211, 0.285, 8.419], [9.855, 3.496, 6.858], [9.597, 0.857, 6.888], [4.546, 7.741, 10.593], [1.932, 3.45, 9.313], [5.87, 10.153, 0.179], [10.019, 1.722, 0.398], [6.348, 4.546, 2.465], [10.294, 9.378, 8.491], [11.055, 4.776, 9.862], [1.088, 7.867, 7.479], [0.936, 10.785, 10.426], [11.218, 8.755, 1.403], [4.415, 2.965, 3.705], [3.588, 6.094, 6.199], [6.834, 10.687, 2.592], [6.635, 3.889, 4.888], [0.006, 2.027, 8.501], [9.973, 10.367, 4.677], [2.387, 10.075, 8.306], [4.791, 7.304, 8.056], [6.982, 5.08, 10.905], [8.849, 5.574, 9.148], [3.147, 5.309, 2.248], [9.71, 7.862, 6.585], [10.798, 6.912, 9.045], [8.335, 9.362, 0.821], [1.809, 7.823, 10.257], [2.917, 7.766, 1.437], [3.799, 4.907, 8.508], [10.938, 1.382, 3.892], [6.141, 2.404, 9.678], [2.343, 2.071, 7.106], [2.711, 1.12, 9.787], [5.529, 0.551, 4.587], [8.835, 7.027, 11.251], [0.882, 9.912, 6.042], [0.986, 10.48, 3.466], [9.496, 0.18, 2.18]], "Si": [[1.282, 2.876, 7.942], [9.833, 2.128, 7.776], [6.743, 0.632, 3.609], [5.941, 3.379, 3.485], [3.088, 7.441, 11.171], [3.761, 7.409, 5.232], [8.32, 7.786, 1.31], [5.468, 8.073, 9.298], [10.987, 7.689, 2.559], [2.378, 6.704, 2.568], [10.775, 8.005, 7.819], [9.627, 0.429, 3.771], [0.186, 9.69, 4.594], [7.274, 1.905, 8.642], [1.009, 0.782, 3.199], [7.802, 6.241, 10.219], [6.18, 3.729, 6.448], [7.199, 10.523, 1.025], [5.919, 10.72, 7.746], [3.11, 4.549, 0.798], [1.994, 9.185, 7.018], [2.438, 10.843, 9.792], [4.592, 5.82, 7.46]], "Y": [[3.841, 1.457, 5.525], [6.826, 6.371, 3.755], [8.8, 10.245, 6.838], [11.204, 8.942, 10.649], [3.325, 1.976, 1.992], [0.728, 1.961, 10.93], [6.538, 3.258, 0.467], [4.03, 2.548, 8.732], [1.674, 5.682, 9.053]]}}, "structure_relaxed_by_dft": {"cubic_cell_side_angstrom": 11.304, "positions_angstrom": {"B": [[9.489, 6.608, 5.902], [4.637, 10.804, 0.177], [10.183, 5.635, 9.428], [9.199, 0.903, 1.007], [10.761, 4.482, 6.728]], "O": [[4.754, 0.511, 7.504], [5.234, 7.44, 4.666], [3.579, 10.218, 10.772], [11.243, 8.169, 4.107], [10.507, 5.73, 6.279], [6.939, 7.434, 9.526], [6.737, 9.975, 6.578], [6.672, 2.065, 2.739], [1.947, 3.45, 0.82], [9.403, 7.295, 2.448], [3.237, 8.728, 6.11], [8.493, 6.426, 5.094], [0.766, 4.279, 7.188], [4.418, 3.608, 0.575], [8.817, 2.235, 9.047], [2.663, 7.261, 4.037], [6.903, 7.428, 1.887], [7.892, 0.638, 0.499], [5.506, 9.62, 8.87], [7.158, 2.712, 7.239], [2.32, 1.352, 3.944], [6.077, 5.239, 7.064], [4.526, 0.654, 0.86], [2.909, 5.762, 11.02], [0.772, 6.468, 2.382], [1.285, 1.068, 1.649], [4.713, 3.13, 6.615], [8.181, 0.801, 4.393], [7.214, 0.277, 8.434], [9.851, 3.496, 6.869], [9.611, 0.849, 6.879], [4.553, 7.748, 10.595], [1.933, 3.459, 9.312], [5.87, 10.151, 0.172], [10.018, 1.738, 0.406], [6.358, 4.547, 2.467], [10.294, 9.37, 8.499], [11.066, 4.779, 9.9], [1.093, 7.863, 7.485], [0.931, 10.792, 10.426], [11.223, 8.756, 1.411], [4.421, 2.965, 3.702], [3.588, 6.093, 6.195], [6.83, 10.685, 2.587], [6.647, 3.866, 4.898], [0.009, 2.031, 8.503], [9.965, 10.351, 4.665], [2.384, 10.081, 8.303], [4.779, 7.308, 8.056], [6.973, 5.072, 10.894], [8.852, 5.558, 9.149], [3.156, 5.308, 2.248], [9.712, 7.864, 6.581], [10.796, 6.896, 9.033], [8.342, 9.365, 0.815], [1.811, 7.831, 10.262], [2.928, 7.766, 1.444], [3.8, 4.911, 8.514], [10.937, 1.372, 3.905], [6.146, 2.398, 9.691], [2.344, 2.075, 7.105], [2.711, 1.131, 9.783], [5.512, 0.542, 4.583], [8.828, 7.019, 11.242], [0.866, 9.901, 6.044], [0.987, 10.473, 3.466], [9.485, 0.184, 2.184]], "Si": [[1.284, 2.882, 7.943], [9.837, 2.12, 7.776], [6.734, 0.623, 3.614], [5.95, 3.379, 3.491], [3.094, 7.45, 11.175], [3.757, 7.415, 5.231], [8.32, 7.787, 1.299], [5.467, 8.076, 9.294], [10.986, 7.677, 2.556], [2.38, 6.702, 2.57], [10.776, 7.997, 7.818], [9.622, 0.424, 3.777], [0.181, 9.676, 4.588], [7.279, 1.896, 8.653], [1.013, 0.779, 3.206], [7.797, 6.233, 10.207], [6.186, 3.728, 6.459], [7.197, 10.52, 1.018], [5.923, 10.726, 7.745], [3.116, 4.552, 0.796], [1.989, 9.186, 7.018], [2.431, 10.853, 9.785], [4.591, 5.823, 7.458]], "Y": [[3.841, 1.461, 5.535], [6.822, 6.398, 3.738], [8.804, 10.235, 6.831], [11.2, 8.958, 10.657], [3.332, 1.972, 1.995], [0.725, 1.984, 10.936], [6.545, 3.254, 0.473], [4.038, 2.56, 8.749], [1.678, 5.693, 9.057]]}}, "run_times": ["melt and quench on the learned potential PET-MAD-S 1.6 (with VASP's single points, to correct its pressure), 6 runs (101 to 104 atoms): 5,390 to 8,286 s each on 4 vCPUs (AMD EPYC).", "r²SCAN+rVV10 relaxation in VASP, 6 runs (101 to 104 atoms): 286 to 1,042 s each on 16 vCPUs (AMD EPYC, Intel Xeon).", "r²SCAN response to a field in VASP, 4 runs (101 to 104 atoms): 1,178 to 2,266 s each on 16 vCPUs (AMD EPYC, Intel Xeon).", "r²SCAN response to a field in VASP (again, by damped steps, as the Born charges had missed their sum rule), 2 runs (101 atoms): 1,449 to 2,068 s each on 16 vCPUs (AMD EPYC, Intel Xeon).", "r²SCAN+rVV10 force constants in VASP, 4 runs (101 to 104 atoms): 749 to 894 s each on 16 vCPUs (AMD EPYC).", "r²SCAN+rVV10 elastic constants in VASP, with no result, 2 runs: 980 to 1,114 s each on 16 vCPUs (AMD EPYC).", "HSE06 levels in VASP, 4 runs (101 to 104 atoms): 202 to 273 s each on 16 vCPUs (AMD EPYC).", "r²SCAN optical spectrum in VASP, 4 runs (101 to 104 atoms): 653 to 842 s each on 16 vCPUs (AMD EPYC, Intel Xeon).", "r²SCAN+rVV10 elastic constants in VASP, 4 runs (101 to 104 atoms): 1,085 to 1,480 s each on 16 vCPUs (AMD EPYC, Intel Xeon)."]}